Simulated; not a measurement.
{"formula": "PdH6C4O4", "space_group": "P2_1/m", "property": "electric field gradients and quadrupole couplings", "method": {"name": "r²SCAN+rVV10", "program": "dft", "known_error": "In our tests on 74 crystals, 83 quadrupole couplings of various elements lay typically 10% from the measured ones, and within 25% four times in five, though small ones can be far off."}, "notes": ["The gradients are for atoms at rest. Vzz is the tensor's principal value of largest size. A coupling is the size of eQVzz/h, for the isotope's tabulated quadrupole moment Q (Stone, IAEA, INDC(NDS)-0833, 2021). A site's number counts its element's sites in the structure's order.", "Our tests had no ²H. Where water or a CH₃, NH₃ or NH₄ group turns, a measured coupling is an average, and can be far smaller."], "caution": "The crystal's structure or ground state is in some doubt; see the notes after the results.", "structure": {"cell": {"a": 7.353, "b": 5.775, "c": 7.705, "beta": 97.21}, "sites": [["Pd", "2a", 0, 0, 0], ["H", "2e", 0.3534, 0.25, 0.5805], ["H", "2e", 0.543, 0.25, 0.3552], ["H", "4f", 0.1707, 0.0954, 0.46], ["H", "4f", 0.3989, 0.5965, 0.8287], ["C", "2e", 0.1132, 0.25, 0.7005], ["C", "2e", 0.2057, 0.25, 0.5377], ["C", "2e", 0.3344, 0.25, 0.1377], ["C", "2e", 0.5327, 0.25, 0.2124], ["O", "4f", 0.0814, 0.0539, 0.7634], ["O", "4f", 0.2595, 0.0538, 0.1099]], "relaxed_in": "r²SCAN+rVV10", "starting_structure": "a measured one from the Crystallography Open Database"}, "values": {"sites": {"Pd": {"Vzz_1e21_V_per_m2": null}, "H1": {"Vzz_1e21_V_per_m2": 2.78, "asymmetry": 0.04, "isotope": "2H", "quadrupole_coupling_size_MHz": 0.192, "highest_NQR_line_MHz": 0.146}, "H2": {"Vzz_1e21_V_per_m2": 2.84, "asymmetry": 0.03, "isotope": "2H", "quadrupole_coupling_size_MHz": 0.196, "highest_NQR_line_MHz": 0.149}, "H3": {"Vzz_1e21_V_per_m2": 2.81, "asymmetry": 0.04, "isotope": "2H", "quadrupole_coupling_size_MHz": 0.194, "highest_NQR_line_MHz": 0.148}, "H4": {"Vzz_1e21_V_per_m2": 2.84, "asymmetry": 0.03, "isotope": "2H", "quadrupole_coupling_size_MHz": 0.196, "highest_NQR_line_MHz": 0.149}, "C1": {"Vzz_1e21_V_per_m2": 3.73, "asymmetry": 0.63}, "C2": {"Vzz_1e21_V_per_m2": 1.18, "asymmetry": 0.69}, "C3": {"Vzz_1e21_V_per_m2": 3.78, "asymmetry": 0.65}, "C4": {"Vzz_1e21_V_per_m2": 1.23, "asymmetry": 0.71}, "O1": {"Vzz_1e21_V_per_m2": 10.6, "asymmetry": 0.66, "Vzz_axis": "at 15° to its shortest bond (to C)", "isotope": "17O", "quadrupole_coupling_size_MHz": 6.58, "highest_NQR_line_MHz": 1.84}, "O2": {"Vzz_1e21_V_per_m2": 10.6, "asymmetry": 0.62, "Vzz_axis": "at 15° to its shortest bond (to C)", "isotope": "17O", "quadrupole_coupling_size_MHz": 6.57, "highest_NQR_line_MHz": 1.85}}}, "ground_state": {"method": "r²SCAN+rVV10", "program": "dft", "energy_above_hull_meV_per_atom": 184, "magnetic_order": "none"}, "notes_on_the_results": {"notes": ["In 10²¹ V/m², Vzz comes out as −23.4 (asymmetry 0.06) at Pd. That isn't given as a value, since it's what is left of large parts that cancel, on which our codes have disagreed.", "By Löwdin's projections, O1's p orbital along the axis of Vzz holds 1.43 electrons, and the two across it 1.68 each on average; O2's p orbital along the axis of Vzz holds 1.43 electrons, and the two across it 1.68 each on average. These counts move charge from anions to cations, so they compare only between sites with like neighbours, and to about 0.03 electron. In our tests such counts followed large changes of a gradient, but not always those of about 10%.", "The remaining notes are on the crystal's structure and ground state.", "Its volume ends 6% smaller than in the measured structure from which it began. The calculation leaves out thermal and zero-point expansion.", "In our tests on compounds of Rh, Ir, Pd, Pt or Au with oxygen or a halogen, so narrow a gap in r²SCAN+rVV10 was typically 45 to 65% narrower than HSE06's, which may itself be too wide."]}, "run_times": {"this_property": ["r²SCAN+rVV10 single point with electric field gradients (30 atoms, 120 k-points): 12 s on 16 vCPUs (AMD EPYC).", "r²SCAN+rVV10 single point (30 atoms, 120 k-points): 16 s on 16 vCPUs (AMD EPYC).", "Together these used 7.5 vCPU-minutes."]}}